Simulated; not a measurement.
{"formula": "PdAg2Au", "space_group": "P4/mmm", "property": "Mössbauer parameters", "of": {"nucleus": "197Au"}, "method": {"name": "r²SCAN", "program": "dft", "known_error": "Those of linear gold(I) were 11 to 38% too small, and those of square-planar gold(III) up to 1.9 mm/s off, most of all where the measured one is near zero."}, "notes": ["Spin–orbit coupling is left out, which can move the gradients at and beside Au. In our tests it moved some heavy elements' by next to nothing, and Bi's in Bi₂Se₃ by over half."], "values": {"sites": {"Au": {"isomer_shift_mm_per_s": null, "quadrupole_splitting_mm_per_s": 0.94, "Vzz_1e21_V_per_m2": 8.84, "asymmetry": 0, "Vzz_axis": "along c"}}}, "structure": {"cell": {"a": 4.048, "c": 4.067}, "sites": [["Pd", "1a", 0, 0, 0], ["Ag", "2e", 0, 0.5, 0.5], ["Au", "1c", 0.5, 0.5, 0]], "relaxed_in": "r²SCAN", "starting_structure": "a calculated one from the Alexandria database"}, "ground_state": {"method": "r²SCAN", "program": "dft", "energy_above_hull_meV_per_atom": 0, "magnetic_order": "none"}, "notes_on_the_results": {"notes": ["The parameters are for atoms at rest. Velocities are for the γ ray of 77.3 keV. The splitting has the sign of eQVzz, for the ground level's tabulated quadrupole moment Q of +547 mb (Stone, IAEA, INDC(NDS)-0833, 2021).", "At Au the isomer shift comes out as +1.29 mm/s.", "By Löwdin's projections in the DFT code, Au's d orbitals hold 9.78 electrons, and dxy + dx²−y² − (dxz + dyz)/2 − dz² is 0.00, with z along the axis of Vzz. These counts move charge from anions to cations, so they compare only between sites with like neighbours, and to about 0.03 electron. A positive imbalance makes Vzz more positive, but uneven p orbitals, which aren't counted, often outweigh it.", "The isomer shift is against a source in Pt, from the density at the nucleus by a straight line that is fitted to the measured shifts of 12 sites. It misses those by nearly a fifth of their range, so the shift isn't given as a value."]}, "run_times": {"this_property": ["r²SCAN single point with electric field gradients (4 atoms, 14,896 k-points): 45 s on 4 vCPUs (Intel Xeon).", "r²SCAN single point with electric field gradients on a coarser k-mesh as a check (4 atoms, 5,488 k-points): 35 s on 4 vCPUs (Intel Xeon).", "r²SCAN single point (4 atoms, 3,136 k-points): 18 s on 4 vCPUs (AMD EPYC).", "Together these used 6.5 vCPU-minutes."]}}